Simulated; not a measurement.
{"formula": "C4H8Cl3MnN", "space_group": "Cmc2_1", "property": "phonon spectrum", "method": {"name": "harmonic phonons by finite displacements in r²SCAN+rVV10", "program": "Our DFT code for the forces and phonopy 4.13 for the interpolation, with our own scripts for the force constants and sums", "known_error": "In our tests of r²SCAN, 11 of 136 crystals with a measured structure had an imaginary mode, and in 7 crystals whose lowest mode was at 20i to 73i cm⁻¹, VASP's lay within 9 cm⁻¹ of it."}, "notes": ["The force constants are from frozen waves at 6 distinct wavevectors, on a superlattice that is at least 12 Å across.", "The LO–TO splitting is from Born charges and ε∞ found by perturbation theory in our DFT code with PBEsol+U, on the crystal as relaxed in PBEsol+U, with a U of 3.9 eV on Mn, so the longitudinal modes and the highest frequency are less sure than the rest.", "The optical frequencies at Γ are without the shift of the longitudinal modes.", "The zone's boundary is listed only where a wave doubles the cell.", "The dispersion's lines are in the reciprocal axes of the conventional cell, and run from Γ up to the wave that doubles the primitive cell. A point with * is interpolated, which is least sure for the lowest branches, and can make a real mode imaginary. At ζ = 0 the longitudinal modes have their shift for that direction. Only the lowest and the highest modes are listed, and … stands for the rest.", "A negative frequency is an imaginary one.", "Wavevectors q are in the reciprocal axes of the conventional cell. After ≡ comes the shortest equivalent one.", "The remaining notes are on the crystal's structure and ground state.", "Without a U, the gap in r²SCAN+rVV10 of a compound with moments on an open d shell can be several times too narrow.", "r²SCAN+rVV10 can choose the wrong magnetic order, or give one to a crystal that really has none."], "caution": "Some of these results are doubtful; see the notes after them.", "values": {"has_imaginary_modes": true, "most_imaginary_frequency_cm-1": -85, "most_imaginary_at": "q = (0, 0, 1/2)", "highest_frequency_cm-1": 3396, "optical_frequencies_at_gamma_cm-1": [-84, -82, 15, 50, 54, 54, 61, 80, 84, 88, 90, 90, 101, 103, 105, 108, 115, 119, 123, 124, 131, 138, 141, 154, 158, 172, 183, 188, 191, 201, 221, 225, 238, 261, 274, 378, 384, 666, 680, 725, 725, 798, 798, 809, 811, 889, 890, 921, 924, 952, 960, 984, 986, 1004, 1005, 1027, 1028, 1058, 1058, 1117, 1117, 1175, 1178, 1263, 1263, 1291, 1305, 1320, 1322, 1327, 1328, 1367, 1371, 1397, 1400, 1470, 1470, 1487, 1491, 1618, 1620, 1672, 1674, 3038, 3039, 3085, 3085, 3086, 3086, 3135, 3135, 3194, 3194, 3228, 3228, 3347, 3351, 3376, 3380], "highest_longitudinal_frequency_at_gamma_cm-1": 3396, "frequencies_at_zone_boundary_cm-1": {"q = (0, 0, 1/2)": [-85, -85, 25, 25, 57, 57, 60, 60, 66, 66, 81, 81, 82, 82, 93, 93, 102, 102, 103, 103, 121, 121, 129, 129, 144, 144, 156, 156, 172, 172, 203, 203, 219, 219, 239, 239, 262, 262, 384, 384, 678, 678, 728, 728, 798, 798, 807, 807, 890, 890, 919, 919, 950, 950, 989, 989, 1005, 1005, 1027, 1027, 1055, 1055, 1118, 1118, 1175, 1175, 1265, 1265, 1298, 1298, 1324, 1324, 1328, 1328, 1369, 1369, 1399, 1399, 1471, 1471, 1489, 1489, 1620, 1620, 1673, 1673, 3039, 3039, 3085, 3085, 3086, 3086, 3135, 3135, 3194, 3194, 3228, 3228, 3350, 3350, 3378, 3378], "q = (1, 0, 1/2) ≡ (0, 1, 1/2)": [-85, -85, 26, 26, 47, 47, 61, 61, 68, 68, 80, 80, 80, 80, 90, 90, 104, 104, 107, 107, 125, 125, 130, 130, 145, 145, 156, 156, 172, 172, 204, 204, 219, 219, 234, 234, 261, 261, 384, 384, 678, 678, 728, 728, 797, 797, 807, 807, 890, 890, 919, 919, 949, 949, 990, 990, 1005, 1005, 1028, 1028, 1056, 1056, 1118, 1118, 1175, 1175, 1266, 1266, 1298, 1298, 1324, 1324, 1328, 1328, 1368, 1368, 1398, 1398, 1471, 1471, 1489, 1489, 1620, 1620, 1673, 1673, 3038, 3038, 3085, 3085, 3086, 3086, 3135, 3135, 3194, 3194, 3228, 3228, 3350, 3350, 3378, 3378], "q = (1, 0, 0) ≡ (0, 1, 0)": [-84, -80, 5, 28, 33, 35, 47, 53, 61, 62, 71, 79, 83, 88, 89, 97, 101, 105, 108, 115, 119, 125, 130, 132, 138, 144, 155, 158, 173, 185, 189, 191, 201, 222, 238, 245, 262, 277, 378, 384, 665, 680, 725, 726, 798, 798, 809, 811, 889, 890, 922, 923, 951, 961, 985, 986, 1004, 1006, 1028, 1029, 1057, 1059, 1117, 1117, 1174, 1180, 1263, 1264, 1294, 1302, 1320, 1322, 1328, 1328, 1368, 1370, 1398, 1398, 1470, 1471, 1487, 1491, 1619, 1620, 1672, 1674, 3038, 3039, 3085, 3085, 3086, 3086, 3135, 3135, 3194, 3194, 3228, 3228, 3350, 3352, 3376, 3380], "q = (1/2, 1/2, 0)": [-63, -55, 32, 38, 45, 53, 54, 57, 60, 69, 76, 76, 86, 88, 90, 91, 93, 99, 108, 111, 115, 121, 122, 129, 143, 154, 154, 158, 170, 182, 183, 204, 207, 217, 226, 260, 265, 267, 381, 381, 677, 678, 725, 725, 798, 798, 813, 814, 889, 889, 922, 922, 956, 957, 985, 986, 1004, 1005, 1027, 1028, 1058, 1058, 1117, 1117, 1175, 1180, 1263, 1264, 1291, 1301, 1320, 1323, 1327, 1328, 1368, 1369, 1397, 1399, 1468, 1469, 1489, 1489, 1613, 1616, 1673, 1673, 3038, 3038, 3085, 3085, 3086, 3086, 3135, 3135, 3194, 3194, 3228, 3228, 3348, 3349, 3376, 3389], "q = (1/2, 1/2, 1/2)": [-57, -57, 46, 46, 54, 54, 64, 64, 68, 68, 76, 76, 81, 81, 89, 89, 94, 94, 110, 110, 116, 116, 136, 136, 147, 147, 154, 154, 176, 176, 201, 201, 227, 227, 231, 231, 254, 254, 385, 385, 681, 681, 728, 728, 797, 797, 811, 811, 889, 889, 919, 919, 950, 950, 989, 989, 1006, 1006, 1027, 1027, 1056, 1056, 1118, 1118, 1176, 1176, 1266, 1266, 1295, 1295, 1326, 1326, 1328, 1328, 1368, 1368, 1397, 1397, 1468, 1468, 1489, 1489, 1614, 1614, 1672, 1672, 3038, 3038, 3085, 3085, 3086, 3086, 3135, 3135, 3194, 3194, 3228, 3228, 3349, 3349, 3379, 3379]}, "dispersion_cm-1": {"(ζ, 0, 0)": {"ζ = 0": [-84, -81, 0, 0, 0, 15, 50, 54, 54, 61, 80, 87, 88, 90, 90, 101, 103, "…", 3228, 3347, 3351, 3376, 3396], "ζ = 1/2*": [-63, -55, 31, 41, 42, 49, 54, 58, 65, 67, 76, 77, 86, 86, 89, "…", 3228, 3348, 3349, 3376, 3389], "ζ = 1": [-84, -80, 5, 28, 33, 35, 47, 53, 61, 62, 71, 79, 83, 88, 89, "…", 3228, 3350, 3352, 3376, 3380]}, "(0, ζ, 0)": {"ζ = 0": [-84, -82, 0, 0, 0, 15, 50, 54, 54, 61, 80, 84, 90, 90, 91, 101, 105, "…", 3228, 3351, 3353, 3376, 3380], "ζ = 1/2*": [-84, -81, 5, 21, 22, 34, 42, 54, 58, 58, 77, 80, 86, 91, 95, "…", 3228, 3350, 3353, 3376, 3380], "ζ = 1": [-84, -80, 5, 28, 33, 35, 47, 53, 61, 62, 71, 79, 83, 88, 89, "…", 3228, 3350, 3352, 3376, 3380]}, "(0, 0, ζ)": {"ζ = 0": [-84, -82, 0, 0, 0, 15, 50, 54, 54, 61, 80, 84, 88, 90, 90, 101, 103, "…", 3228, 3347, 3357, 3376, 3380], "ζ = 1/4*": [-84, -84, 16, 26, 30, 53, 55, 55, 64, 67, 76, 79, 85, 89, 91, "…", 3228, 3348, 3354, 3376, 3379], "ζ = 11/24*": [-85, -85, 23, 27, 53, 59, 60, 60, 66, 66, 79, 81, 81, 84, 92, 94, "…", 3228, 3228, 3349, 3350, 3377, 3378], "ζ = 1/2": [-85, -85, 25, 25, 57, 57, 60, 60, 66, 66, 81, 81, 82, 82, 93, 93, 102, 102, 103, 103, 121, 121, 129, 129, 144, 144, 156, 156, 172, 172, "…", 3135, 3135, 3194, 3194, 3228, 3228, 3350, 3350, 3378, 3378]}}, "density_of_states": {"bin_width_cm-1": 200, "percent_of_modes": [29, 9, 0, 6, 10, 10, 12, 4, 4, 0, 0, 0, 0, 0, 0, 10, 6], "percent_imaginary": 2.0}, "mean_frequency_cm-1": null, "zero_point_energy_meV_per_atom": null, "vibrational_entropy_J_per_K_mol_atoms": null, "isochoric_heat_capacity_J_per_K_mol_atoms": null}, "structure": {"cell": {"a": 7.175, "b": 17.257, "c": 6.404}, "sites": [["N", "4a", 0, 0.1222, -0.0084], ["H", "4a", 0, 0.2449, 0.4052], ["H", "4a", 0, 0.3175, 0.0511], ["H", "8b", 0.1232, 0.1039, 0.2892], ["H", "8b", 0.1139, 0.0912, 0.9432], ["H", "8b", 0.1237, 0.2065, 0.7907], ["Mn", "4a", 0, 0.4981, 0.8763], ["C", "4a", 0, 0.1321, 0.2258], ["C", "4a", 0, 0.2015, 0.8894], ["C", "4a", 0, 0.2178, 0.2527], ["C", "4a", 0, 0.2553, 0.0715], ["Cl", "4a", 0, 0.3841, 0.6212], ["Cl", "8b", 0.2398, 0.4479, 0.1317]], "relaxed_in": "r²SCAN+rVV10", "starting_structure": "a measured one from the Crystallography Open Database"}, "ground_state": {"method": "r²SCAN+rVV10", "program": "our DFT code", "energy_above_hull_meV_per_atom": 133, "magnetic_order": "antiferromagnetic"}, "notes_on_the_results": {"notes": ["There are imaginary modes at 6 of the 6 wavevectors that were calculated. The lowest calculated mode is 85i cm⁻¹ at q = (0, 0, 1/2). It has 41% of its kinetic energy on H, 21% on Cl, 20% on N and 17% on C, and moves the atoms mostly along a. H moves furthest. So the crystal would distort at 0 K, unless zero-point motion prevents it. Heat can make such a structure stable, which harmonic phonons can't show.", "The sums over the modes don't count as values, since they need every mode to be real. With every imaginary mode, which is 2.0% of all, taken as a real one of the same size, the sums over the zone give a mean frequency of 1071 cm⁻¹, a zero-point energy of 199.2 meV per atom, and at 298 K an entropy of 16.3 and a heat capacity of 11.1 J/(K·mol of atoms). The lowest gap in the spectrum runs from 277 to 378 cm⁻¹.", "The forces are those of its calculated antiferromagnetic order at 0 K."]}, "run_times": {"this_property": ["Our DFT code, r²SCAN+rVV10 single point, 260 runs (spin-polarised): from 13 s (34 atoms, 48 k-points) to 69 s (68 atoms, 24 k-points) on 16 vCPUs, summing to 2.6 h.", "Our DFT code, PBEsol+U single point (34 atoms, 24 k-points, spin-polarised): 15 s on 4 vCPUs (AMD EPYC).", "Our DFT code, PBEsol+U relaxation, 2 runs (34 atoms, spin-polarised): 27 s (90 k-points, 2 steps) and 36 s (24 k-points, 12 steps) on 16 vCPUs (AMD EPYC).", "Our DFT code, PBEsol+U single point with band energies, 2 runs (34 atoms, 90 k-points, spin-polarised): 28 s (bands at 31 k-points) and 44 s (bands at 64 k-points) on 16 vCPUs (AMD EPYC).", "Our DFT code, PBEsol+U DFPT permittivity and Born charges with their ground state (34 atoms, 24 k-points, further k-points of its own for the field's response, spin-polarised): 37 s on 16 vCPUs (AMD EPYC).", "phonopy, phonon spectrum and thermal properties from given force constants (34 atoms): 15 s on 4 vCPUs (AMD EPYC).", "phonopy, phonon density of states from given force constants (34 atoms): 5 s on 4 vCPUs (AMD EPYC).", "phonopy, phonon dispersion from given force constants (34 atoms): 3 s on 4 vCPUs (AMD EPYC).", "Together these used 42 vCPU-hours."]}}